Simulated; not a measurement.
{"formula": "BaCeCrN4", "space_group": "P2_1/m", "property": "effective masses", "method": {"name": "r²SCAN without spin–orbit coupling or phonons, as the bare bands' conductivity masses, averaged over each edge's carriers at 300 K", "program": "The DFT code and BoltzTraP2 26.3.1"}, "notes": ["A carrier's mass is the harmonic mean over directions.", "The distance to the next band is the least at one k-point, among the states within 0.1 eV of the edge.", "A density-of-states mass gives the effective density of states at 300 K, and can lie under the conductivity mass where a band isn't parabolic.", "Values are capped at 50 mₑ. A heavier mass is only rough, and the interpolation's noise can make it far too light.", "Coordinates of k are in the reciprocal axes of the conventional cell.", "The remaining notes are on the crystal's structure and ground state.", "The gap in r²SCAN is typically 20 to 30% too narrow, by our tests."], "caution": "Some of these results are doubtful; see the notes after them.", "values": {"electron_mass_mₑ": 12, "electron_masses_by_direction_mₑ": {"along b": 7.7, "at 19° from [10−1]": 9.7, "at 5° from [101]": "over 50"}, "electron_density_of_states_mass_mₑ": 11, "effective_density_of_conduction_states_at_300_K_per_cm3": 8.8e+20, "conduction_bottom_at": "zone-boundary point k = (0.5, 0, 0)", "distance_to_the_next_conduction_band_eV": 0.0, "hole_mass_mₑ": 2.6, "hole_masses_by_direction_mₑ": {"at 3° from [101]": 1.6, "along b": 2.0, "at 11° from [10−1]": 23}, "hole_density_of_states_mass_mₑ": 7.2, "effective_density_of_valence_states_at_300_K_per_cm3": 4.8e+20, "valence_top_at": "near k = (0.05, 0.36, −0.06)", "distance_to_the_next_valence_band_eV": 0.0}, "structure": {"cell": {"a": 5.817, "b": 5.62, "c": 7.403, "beta": 107.29}, "sites": [["Ba", "2e", 0.2165, 0.25, 0.426], ["Ce", "2e", 0.2729, 0.25, 0.9479], ["Cr", "2e", 0.7318, 0.25, 0.828], ["N", "2e", 0.9212, 0.25, 0.0505], ["N", "2e", 0.9217, 0.25, 0.6867], ["N", "4f", 0.4589, 0.5091, 0.1999]], "relaxed_in": "r²SCAN", "starting_structure": "a calculated one from the Alexandria database"}, "ground_state": {"method": "r²SCAN", "program": "dft", "energy_above_hull_meV_per_atom": 8, "magnetic_order": "none"}, "notes_on_the_results": {"notes": ["Electrons, whose edge lies at the zone-boundary point k = (0.5, 0, 0): 7.72 mₑ along b, 9.70 at 19° from [10−1] and 62 at 5° from [101], with a harmonic mean of 12.1. Their density-of-states mass, with all bands and valleys, is 10.7 mₑ. At the edge's own wavevector, the next band lies 0.05 eV higher. Among the states within 0.1 eV of the edge, that vertical distance falls to zero.", "The conduction band may be cerium's 4f, which r²SCAN misplaces."], "on_the_method": {"known_error": "We have no test on bands as narrow as its electrons', whose masses depend strongly on the functional, and whose real carriers often hop as small polarons."}}, "run_times": {"this_property": ["r²SCAN single point with band energies, 5 runs (14 atoms, 36 k-points): from 10 s to 49 s (both of those: bands at 320 k-points) on 16 vCPUs, summing to 1.9 min.", "r²SCAN single point with band energies (14 atoms, 36 k-points, bands at 1 k-point): 9 s on 4 vCPUs (Intel Xeon).", "BoltzTraP2, band interpolation and Boltzmann transport (14 atoms, 16 bands, 588 irreducible k-points): 10 s on 4 vCPUs (AMD EPYC).", "Together these used 31 vCPU-minutes."]}}